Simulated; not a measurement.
{"formula": "ZnAs4", "space_group": "P2_1/c", "property": "Bader charges", "method": {"name": "r²SCAN, with Bader's analysis of the density", "program": "our DFT code", "known_error": "In our tests on over 100 crystals, our DFT code's and VASP's mean charges of an element differed by 0.01 e in the median, and by about 0.3 e at most, in perchlorates, where our DFT code's match a calculation with all the electrons."}, "notes": ["Sites are numbered by element in the order of the structure's list, and are given only where an element's atoms differ by 0.05 e or more.", "A Bader charge is not an oxidation state: in a salt it's usually smaller, and in an alloy it also counts how the atoms share the space.", "Our own script averages the atoms' charges, and gives any maximum of the density on a bond between two like atoms of a non-metal or metalloid to those atoms.", "Electrons between the atoms, as in an electride, count as an atom's unless the density has a maximum there."], "caution": "The crystal's structure or ground state is in some doubt; see the notes after the results.", "values": {"mean_charges_e": {"Zn": 0.65, "As": -0.16}, "charges_of_unlike_sites_e": {"As1": -0.27, "As2": -0.05}, "mean_basin_volumes_Å3": {"Zn": 14.5, "As": 23.9}}, "structure": {"cell": {"a": 5.299, "b": 5.388, "c": 7.799, "beta": 99.02}, "sites": [["Zn", "2a", 0, 0, 0], ["As", "4e", 0.2187, 0.2049, 0.7496], ["As", "4e", 0.386, 0.6332, 0.0915]], "relaxed_in": "r²SCAN", "starting_structure": "a calculated one from the Open Quantum Materials Database"}, "ground_state": {"method": "r²SCAN", "program": "our DFT code", "energy_above_hull_meV_per_atom": 76, "magnetic_order": "none"}, "notes_on_the_results": {"notes": ["The remaining notes are on the crystal's structure and ground state.", "Another structure of this formula, one built by analogy with a form of MgAs₄, in space group P4_12_12, lies 8 meV per atom below the crystal."]}, "run_times": {"this_property": ["Our DFT code, r²SCAN single point with Bader charges (10 atoms, 400 k-points): 21 s on 16 vCPUs (AMD EPYC)."]}}